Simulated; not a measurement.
{"formula": "KBO2", "space_group": "R-3c", "property": "relaxed structure and ground state", "method": {"name": "BEEF-vdW", "program": "VASP 6.6.1", "in_general": "The crystal is relaxed with density functional theory in VASP, a plane-wave PAW code, using BEEF-vdW, a nonlocal van der Waals functional that was trained on molecules, solids and surfaces, with spin. DFT starts from a learned potential's guess (PET-MAD or PET-OMat) where that lies near the starting structure, and from the starting structure too where the guess goes far. A few collinear magnetic orders are tried wherever a moment survives, and the relaxation keeps the starting symmetry unless such an order lowers it. All this is at 0 K, for perfectly ordered crystals, without zero-point energy, spin–orbit coupling or a Hubbard U. VASP gives the energies, forces and stresses, and our own optimiser moves the atoms and the cell, with the stress corrected for the finite cutoff."}, "values": {"volume_Å3_per_atom": 15.25, "density_g_per_cm3": 2.23, "formation_energy_eV_per_atom": -2.33, "band_gap_eV": 4.25, "least_direct_gap_eV": 4.25, "magnetic_order": "none"}, "structure": {"cell": {"a": 12.984, "c": 7.523}, "sites": [["K", "18e", 0.4402, 0, 0.25], ["B", "18e", 0.1122, 0, 0.25], ["O", "18e", 0.2138, 0, 0.25], ["O", "18e", 0.8926, 0, 0.25]], "relaxed_in": "BEEF-vdW", "starting_structure": "a measured one from the Crystallography Open Database", "before_relaxation": {"space_group": "R-3c", "cell": {"a": 12.76, "c": 7.34}, "sites": [["K", "18e", 0.4387, 0, 0.25], ["B", "18e", 0.1111, 0, 0.25], ["O", "18e", 0.2157, 0, 0.25], ["O", "18e", 0.8916, 0, 0.25]]}}, "measured": ["Measured at an unlisted temperature: a = 12.760 Å and c = 7.340 Å (Schneider and Carpenter, Acta Crystallographica B 26, 1189, 1970; COD 2106433). The relaxed volume is 6.1% larger. In the measured cell, the relaxed fractional coordinates put every atom within 0.03 Å of its measured place."], "notes_on_the_results": {"notes": ["Relaxed KBO₂: space group R-3c, 24 atoms in the primitive cell, 15.25 Å³ per atom, 2.23 g/cm³", "Neighbours: K has 7 O at 2.83 to 2.94 Å. B has 3 O (1 at 1.32 and 2 at 1.43 Å). O1 has 1 B at 1.32 Å and 5 K (2 at 2.84, 2 at 2.91 and 1 at 2.94 Å). O2 has 2 B at 1.43 Å (124° apart) and 2 K at 2.83 Å. The shortest K–B distance is 3.17 Å and K–K 3.47 Å.", "Formation energy: −2.330 eV per atom, from bcc K (space group Im-3m), α-rhombohedral B (space group R-3m) and O₂ molecules.", "Magnetism: no moments survive from a start with parallel spins.", "Band gap (BEEF-vdW): 4.25 eV, direct, at Γ."]}, "run_times": {"this_calculation": ["VASP, BEEF-vdW single point, 2 runs (24 atoms): 76 s (3×3×3 k-mesh, spin-polarised, light settings) and 82 s (4×4×4 k-mesh) on 32 vCPUs.", "The learned potential PET-OMat, finite-difference Hessian to precondition DFT's relaxation (24 atoms): 8 s on 4 vCPUs (Intel Xeon).", "VASP, BEEF-vdW relaxation (24 atoms, 3×3×3 k-mesh, 3 steps): 2.5 min on 32 vCPUs (AMD EPYC).", "VASP, BEEF-vdW single point with band energies (24 atoms, 3×3×3 k-mesh, bands at 53 k-points): 3.1 min on 32 vCPUs (AMD EPYC).", "Together these used 4.4 vCPU-hours."]}}